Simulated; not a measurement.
{"series": "A radical breaks one of a surface atom's bonds (the etchant: H; the atom's end groups: F₃; the atom's bonds to the solid: 1; the atom that the radical attacks: the reacting one; the earlier steps: 2 × HF; the kind of bond: one to the solid)", "what_changes": "the surface and its site", "about": "These values are gathered from the members' own records, and the series may have further members that aren't given here. A pair of members is compared in the methods that have both. The methods disagree on it if two put it in opposite orders, each by more than any stated margin, and it's otherwise too close to tell if one is within that margin. Signs are counted likewise. A percentage is null where the mean size is within the margin. Agreement between methods doesn't show that they're right.", "quantities": [{"quantity": "the barrier from the lowest earlier minimum on the surface to the saddle, in eV", "methods_and_checks": ["Plane-wave PAW DFT on slabs in the DFT code, with no zero-point terms. A learned potential proposed the structures, r²SCAN+rVV10 converged them, and any other method is a single point on those. For five abstractions of H from silanes and germane by H or Br atoms in the gas, whose measured activation energies are 0.03 to 0.22 eV, r²SCAN+rVV10 and HSE06-D3(BJ) gave no barrier, and CCSD(T) on r²SCAN+rVV10's paths was 67% too low, so all missed our mark. The highest step of one atom's removal didn't predict the measured activation energies of eight whole etches of Si and SiO₂, and missed our mark. Three of those, all by halogens or their atoms, had a stage for which no path to a stable product was found, and the other five were off by 0.8 eV on average (about 80%). RPBE has no dispersion term, so can put a state that dispersion binds, as it does a large adsorbed molecule, far too high. The methods' agreement is therefore also counted without it. A value “on a cluster” is a hybrid's on the slab, corrected to the named method on a cluster that is cut from it, and so isn't independent of that hybrid's."], "members": [{"member": "amorphous SiO₂ with 4.1 F per nm²; site 1; (*O)SiF₃; bond to *O (a back bond)", "note": "Its own record lists a doubt.", "r²SCAN+rVV10": 1.94, "CCSD(T) on a cluster": 2.2, "HSE06-D3(BJ)": 2.09, "rev-vdW-DF2": 1.72, "RPBE": 1.82, "ωB97M-V": 2.01}, {"member": "α-cristobalite SiO₂(101) with 4.9 F per nm²; site 1; (*O)SiF₃; bond to *O (a back bond)", "note": "Its own record lists a doubt.", "r²SCAN+rVV10": 2.06, "CCSD(T) on a cluster": 2.7, "HSE06-D3(BJ)": 2.41, "rev-vdW-DF2": 1.63, "RPBE": 1.62, "ωB97M-V on a cluster": 2.45}], "agreement": {"margin": 0.03, "all methods but CCSD(T) on a cluster and RPBE and ωB97M-V on a cluster": {"on_each_member's_sign": {"agree": 2, "disagree": 0}, "on_each_pair's_order": {"agree": 0, "disagree": 1}}, "all methods": {"on_each_member's_sign": {"agree": 2, "disagree": 0}, "on_each_pair's_order": {"agree": 0, "disagree": 1}}, "HSE06-D3(BJ) against r²SCAN+rVV10": {"on_each_member's_sign": {"agree": 2, "disagree": 0}, "on_each_pair's_order": {"agree": 1, "disagree": 0}, "mean_difference": 0.25, "mean_absolute_difference_as_percent_of_the_mean_size": 12.5, "mean_absolute_difference_in_changes_between_members_as_percent_of_their_mean_size": 166.7}, "rev-vdW-DF2 against r²SCAN+rVV10": {"on_each_member's_sign": {"agree": 2, "disagree": 0}, "on_each_pair's_order": {"agree": 0, "disagree": 1}, "mean_difference": -0.325, "mean_absolute_difference_as_percent_of_the_mean_size": 16.3, "mean_absolute_difference_in_changes_between_members_as_percent_of_their_mean_size": 175.0}, "CCSD(T) on a cluster against r²SCAN+rVV10": {"on_each_member's_sign": {"agree": 2, "disagree": 0}, "on_each_pair's_order": {"agree": 1, "disagree": 0}, "mean_difference": 0.45, "mean_absolute_difference_as_percent_of_the_mean_size": 22.5, "mean_absolute_difference_in_changes_between_members_as_percent_of_their_mean_size": 316.7}, "RPBE against r²SCAN+rVV10": {"on_each_member's_sign": {"agree": 2, "disagree": 0}, "on_each_pair's_order": {"agree": 0, "disagree": 1}, "mean_difference": -0.28, "mean_absolute_difference_as_percent_of_the_mean_size": 14.0, "mean_absolute_difference_in_changes_between_members_as_percent_of_their_mean_size": 266.7}}}, {"quantity": "the largest rise on the whole way from the reactants to the products, any desorption included, in eV", "methods_and_checks": ["Plane-wave PAW DFT on slabs in the DFT code, with no zero-point terms. A learned potential proposed the structures, r²SCAN+rVV10 converged them, and any other method is a single point on those. For five abstractions of H from silanes and germane by H or Br atoms in the gas, whose measured activation energies are 0.03 to 0.22 eV, r²SCAN+rVV10 and HSE06-D3(BJ) gave no barrier, and CCSD(T) on r²SCAN+rVV10's paths was 67% too low, so all missed our mark. The highest step of one atom's removal didn't predict the measured activation energies of eight whole etches of Si and SiO₂, and missed our mark. Three of those, all by halogens or their atoms, had a stage for which no path to a stable product was found, and the other five were off by 0.8 eV on average (about 80%). RPBE has no dispersion term, so can put a state that dispersion binds, as it does a large adsorbed molecule, far too high. The methods' agreement is therefore also counted without it. A value “on a cluster” is a hybrid's on the slab, corrected to the named method on a cluster that is cut from it, and so isn't independent of that hybrid's."], "members": [{"member": "amorphous SiO₂ with 4.1 F per nm²; site 1; (*O)SiF₃; bond to *O (a back bond)", "note": "Its own record lists a doubt.", "r²SCAN+rVV10": 2.31, "CCSD(T) on a cluster": 2.37, "HSE06-D3(BJ)": 2.31, "rev-vdW-DF2": 2.03, "RPBE": 1.87, "ωB97M-V": 2.27}, {"member": "α-cristobalite SiO₂(101) with 4.9 F per nm²; site 1; (*O)SiF₃; bond to *O (a back bond)", "note": "Its own record lists a doubt.", "r²SCAN+rVV10": 2.07, "CCSD(T) on a cluster": 2.7, "HSE06-D3(BJ)": 2.41, "rev-vdW-DF2": 1.71, "RPBE": 1.76, "ωB97M-V on a cluster": 2.49}], "agreement": {"margin": 0.03, "all methods but CCSD(T) on a cluster and RPBE and ωB97M-V on a cluster": {"on_each_member's_sign": {"agree": 2, "disagree": 0}, "on_each_pair's_order": {"agree": 0, "disagree": 1}}, "all methods": {"on_each_member's_sign": {"agree": 2, "disagree": 0}, "on_each_pair's_order": {"agree": 0, "disagree": 1}}, "HSE06-D3(BJ) against r²SCAN+rVV10": {"on_each_member's_sign": {"agree": 2, "disagree": 0}, "on_each_pair's_order": {"agree": 0, "disagree": 1}, "mean_difference": 0.17, "mean_absolute_difference_as_percent_of_the_mean_size": 7.8, "mean_absolute_difference_in_changes_between_members_as_percent_of_their_mean_size": 141.7}, "rev-vdW-DF2 against r²SCAN+rVV10": {"on_each_member's_sign": {"agree": 2, "disagree": 0}, "on_each_pair's_order": {"agree": 1, "disagree": 0}, "mean_difference": -0.32, "mean_absolute_difference_as_percent_of_the_mean_size": 14.6, "mean_absolute_difference_in_changes_between_members_as_percent_of_their_mean_size": 33.3}, "CCSD(T) on a cluster against r²SCAN+rVV10": {"on_each_member's_sign": {"agree": 2, "disagree": 0}, "on_each_pair's_order": {"agree": 0, "disagree": 1}, "mean_difference": 0.345, "mean_absolute_difference_as_percent_of_the_mean_size": 15.8, "mean_absolute_difference_in_changes_between_members_as_percent_of_their_mean_size": 237.5}, "RPBE against r²SCAN+rVV10": {"on_each_member's_sign": {"agree": 2, "disagree": 0}, "on_each_pair's_order": {"agree": 1, "disagree": 0}, "mean_difference": -0.375, "mean_absolute_difference_as_percent_of_the_mean_size": 17.1, "mean_absolute_difference_in_changes_between_members_as_percent_of_their_mean_size": 54.2}}}, {"quantity": "the saddle's energy from the gas, in eV", "methods_and_checks": ["Plane-wave PAW DFT on slabs in the DFT code, with no zero-point terms. A learned potential proposed the structures, r²SCAN+rVV10 converged them, and any other method is a single point on those. For five abstractions of H from silanes and germane by H or Br atoms in the gas, whose measured activation energies are 0.03 to 0.22 eV, r²SCAN+rVV10 and HSE06-D3(BJ) gave no barrier, and CCSD(T) on r²SCAN+rVV10's paths was 67% too low, so all missed our mark. The highest step of one atom's removal didn't predict the measured activation energies of eight whole etches of Si and SiO₂, and missed our mark. Three of those, all by halogens or their atoms, had a stage for which no path to a stable product was found, and the other five were off by 0.8 eV on average (about 80%). RPBE has no dispersion term, so can put a state that dispersion binds, as it does a large adsorbed molecule, far too high. The methods' agreement is therefore also counted without it. A value “on a cluster” is a hybrid's on the slab, corrected to the named method on a cluster that is cut from it, and so isn't independent of that hybrid's."], "members": [{"member": "amorphous SiO₂ with 4.1 F per nm²; site 1; (*O)SiF₃; bond to *O (a back bond)", "note": "Its own record lists a doubt.", "r²SCAN+rVV10": 1.85, "CCSD(T) on a cluster": 2.21, "HSE06-D3(BJ)": 2.03, "rev-vdW-DF2": 1.63, "RPBE": 1.87, "ωB97M-V": 2.03}, {"member": "α-cristobalite SiO₂(101) with 4.9 F per nm²; site 1; (*O)SiF₃; bond to *O (a back bond)", "note": "Its own record lists a doubt.", "r²SCAN+rVV10": 1.99, "CCSD(T) on a cluster": 2.7, "HSE06-D3(BJ)": 2.4, "rev-vdW-DF2": 1.58, "RPBE": 1.76, "ωB97M-V on a cluster": 2.49}], "agreement": {"margin": 0.03, "all methods but CCSD(T) on a cluster and RPBE and ωB97M-V on a cluster": {"on_each_member's_sign": {"agree": 2, "disagree": 0}, "on_each_pair's_order": {"agree": 0, "disagree": 1}}, "all methods": {"on_each_member's_sign": {"agree": 2, "disagree": 0}, "on_each_pair's_order": {"agree": 0, "disagree": 1}}, "HSE06-D3(BJ) against r²SCAN+rVV10": {"on_each_member's_sign": {"agree": 2, "disagree": 0}, "on_each_pair's_order": {"agree": 1, "disagree": 0}, "mean_difference": 0.295, "mean_absolute_difference_as_percent_of_the_mean_size": 15.4, "mean_absolute_difference_in_changes_between_members_as_percent_of_their_mean_size": 164.3}, "rev-vdW-DF2 against r²SCAN+rVV10": {"on_each_member's_sign": {"agree": 2, "disagree": 0}, "on_each_pair's_order": {"agree": 0, "disagree": 1}, "mean_difference": -0.315, "mean_absolute_difference_as_percent_of_the_mean_size": 16.4, "mean_absolute_difference_in_changes_between_members_as_percent_of_their_mean_size": 135.7}, "CCSD(T) on a cluster against r²SCAN+rVV10": {"on_each_member's_sign": {"agree": 2, "disagree": 0}, "on_each_pair's_order": {"agree": 1, "disagree": 0}, "mean_difference": 0.535, "mean_absolute_difference_as_percent_of_the_mean_size": 27.9, "mean_absolute_difference_in_changes_between_members_as_percent_of_their_mean_size": 250.0}, "RPBE against r²SCAN+rVV10": {"on_each_member's_sign": {"agree": 2, "disagree": 0}, "on_each_pair's_order": {"agree": 0, "disagree": 1}, "mean_difference": -0.105, "mean_absolute_difference_as_percent_of_the_mean_size": 6.5, "mean_absolute_difference_in_changes_between_members_as_percent_of_their_mean_size": 178.6}}}, {"quantity": "the adsorption energy, in eV", "methods_and_checks": ["Plane-wave PAW DFT on slabs in the DFT code, with no zero-point terms. A learned potential proposed the structures, r²SCAN+rVV10 converged them, and any other method is a single point on those. For five abstractions of H from silanes and germane by H or Br atoms in the gas, whose measured activation energies are 0.03 to 0.22 eV, r²SCAN+rVV10 and HSE06-D3(BJ) gave no barrier, and CCSD(T) on r²SCAN+rVV10's paths was 67% too low, so all missed our mark. The highest step of one atom's removal didn't predict the measured activation energies of eight whole etches of Si and SiO₂, and missed our mark. Three of those, all by halogens or their atoms, had a stage for which no path to a stable product was found, and the other five were off by 0.8 eV on average (about 80%). RPBE has no dispersion term, so can put a state that dispersion binds, as it does a large adsorbed molecule, far too high. The methods' agreement is therefore also counted without it. A value “on a cluster” is a hybrid's on the slab, corrected to the named method on a cluster that is cut from it, and so isn't independent of that hybrid's."], "members": [{"member": "amorphous SiO₂ with 4.1 F per nm²; site 1; (*O)SiF₃; bond to *O (a back bond)", "note": "Its own record lists a doubt.", "r²SCAN+rVV10": -0.09, "CCSD(T) on a cluster": 0.01, "HSE06-D3(BJ)": -0.04, "rev-vdW-DF2": -0.08, "RPBE": 0.11, "ωB97M-V": 0.02}, {"member": "α-cristobalite SiO₂(101) with 4.9 F per nm²; site 1; (*O)SiF₃; bond to *O (a back bond)", "note": "Its own record lists a doubt.", "r²SCAN+rVV10": -0.07, "CCSD(T) on a cluster": 0.0, "HSE06-D3(BJ)": -0.01, "rev-vdW-DF2": -0.05, "RPBE": 0.14, "ωB97M-V on a cluster": 0.03}], "agreement": {"margin": 0.03, "all methods but CCSD(T) on a cluster and RPBE and ωB97M-V on a cluster": {"on_each_member's_sign": {"agree": 0, "disagree": 0, "too_close_to_tell": 2}, "on_each_pair's_order": {"agree": 0, "disagree": 0, "too_close_to_tell": 1}}, "all methods": {"on_each_member's_sign": {"agree": 0, "disagree": 2}, "on_each_pair's_order": {"agree": 0, "disagree": 0, "too_close_to_tell": 1}}, "HSE06-D3(BJ) against r²SCAN+rVV10": {"on_each_member's_sign": {"agree": 1, "disagree": 0, "too_close_to_tell": 1}, "on_each_pair's_order": {"agree": 0, "disagree": 0, "too_close_to_tell": 1}, "mean_difference": 0.055, "mean_absolute_difference_as_percent_of_the_mean_size": 68.8, "mean_absolute_difference_in_changes_between_members_as_percent_of_their_mean_size": null}, "rev-vdW-DF2 against r²SCAN+rVV10": {"on_each_member's_sign": {"agree": 2, "disagree": 0}, "on_each_pair's_order": {"agree": 0, "disagree": 0, "too_close_to_tell": 1}, "mean_difference": 0.015, "mean_absolute_difference_as_percent_of_the_mean_size": 18.8, "mean_absolute_difference_in_changes_between_members_as_percent_of_their_mean_size": null}, "CCSD(T) on a cluster against r²SCAN+rVV10": {"on_each_member's_sign": {"agree": 0, "disagree": 0, "too_close_to_tell": 2}, "on_each_pair's_order": {"agree": 0, "disagree": 0, "too_close_to_tell": 1}, "mean_difference": 0.085, "mean_absolute_difference_as_percent_of_the_mean_size": 106.2, "mean_absolute_difference_in_changes_between_members_as_percent_of_their_mean_size": null}, "RPBE against r²SCAN+rVV10": {"on_each_member's_sign": {"agree": 0, "disagree": 2}, "on_each_pair's_order": {"agree": 0, "disagree": 0, "too_close_to_tell": 1}, "mean_difference": 0.205, "mean_absolute_difference_as_percent_of_the_mean_size": 256.2, "mean_absolute_difference_in_changes_between_members_as_percent_of_their_mean_size": null}}}, {"quantity": "the reaction energy, in eV", "methods_and_checks": ["Plane-wave PAW DFT on slabs in the DFT code, with no zero-point terms. A learned potential proposed the structures, r²SCAN+rVV10 converged them, and any other method is a single point on those. For five abstractions of H from silanes and germane by H or Br atoms in the gas, whose measured activation energies are 0.03 to 0.22 eV, r²SCAN+rVV10 and HSE06-D3(BJ) gave no barrier, and CCSD(T) on r²SCAN+rVV10's paths was 67% too low, so all missed our mark. The highest step of one atom's removal didn't predict the measured activation energies of eight whole etches of Si and SiO₂, and missed our mark. Three of those, all by halogens or their atoms, had a stage for which no path to a stable product was found, and the other five were off by 0.8 eV on average (about 80%). RPBE has no dispersion term, so can put a state that dispersion binds, as it does a large adsorbed molecule, far too high. The methods' agreement is therefore also counted without it. A value “on a cluster” is a hybrid's on the slab, corrected to the named method on a cluster that is cut from it, and so isn't independent of that hybrid's."], "members": [{"member": "amorphous SiO₂ with 4.1 F per nm²; site 1; (*O)SiF₃; bond to *O (a back bond)", "note": "Its own record lists a doubt.", "r²SCAN+rVV10": 2.22, "CCSD(T) on a cluster": 2.37, "HSE06-D3(BJ)": 2.26, "rev-vdW-DF2": 1.93, "RPBE": 1.18, "ωB97M-V": 2.27}, {"member": "α-cristobalite SiO₂(101) with 4.9 F per nm²; site 1; (*O)SiF₃; bond to *O (a back bond)", "note": "Its own record lists a doubt.", "r²SCAN+rVV10": 2.0, "CCSD(T) on a cluster": 2.21, "HSE06-D3(BJ)": 2.08, "rev-vdW-DF2": 1.66, "RPBE": 1.11, "ωB97M-V on a cluster": 2.11}], "agreement": {"margin": 0.03, "all methods but CCSD(T) on a cluster and RPBE and ωB97M-V on a cluster": {"on_each_member's_sign": {"agree": 2, "disagree": 0}, "on_each_pair's_order": {"agree": 1, "disagree": 0}}, "all methods": {"on_each_member's_sign": {"agree": 2, "disagree": 0}, "on_each_pair's_order": {"agree": 1, "disagree": 0}}, "HSE06-D3(BJ) against r²SCAN+rVV10": {"on_each_member's_sign": {"agree": 2, "disagree": 0}, "on_each_pair's_order": {"agree": 1, "disagree": 0}, "mean_difference": 0.06, "mean_absolute_difference_as_percent_of_the_mean_size": 2.8, "mean_absolute_difference_in_changes_between_members_as_percent_of_their_mean_size": 18.2}, "rev-vdW-DF2 against r²SCAN+rVV10": {"on_each_member's_sign": {"agree": 2, "disagree": 0}, "on_each_pair's_order": {"agree": 1, "disagree": 0}, "mean_difference": -0.315, "mean_absolute_difference_as_percent_of_the_mean_size": 14.9, "mean_absolute_difference_in_changes_between_members_as_percent_of_their_mean_size": 22.7}, "CCSD(T) on a cluster against r²SCAN+rVV10": {"on_each_member's_sign": {"agree": 2, "disagree": 0}, "on_each_pair's_order": {"agree": 1, "disagree": 0}, "mean_difference": 0.18, "mean_absolute_difference_as_percent_of_the_mean_size": 8.5, "mean_absolute_difference_in_changes_between_members_as_percent_of_their_mean_size": 27.3}, "RPBE against r²SCAN+rVV10": {"on_each_member's_sign": {"agree": 2, "disagree": 0}, "on_each_pair's_order": {"agree": 1, "disagree": 0}, "mean_difference": -0.965, "mean_absolute_difference_as_percent_of_the_mean_size": 45.7, "mean_absolute_difference_in_changes_between_members_as_percent_of_their_mean_size": 68.2}}}]}